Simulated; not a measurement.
{"formula": "Au3InTiTe4", "space_group": "P-43m", "property": "refractive index and optical absorption", "method": {"name": "r²SCAN+rVV10 by independent particles, moved to HSE06's gap, without excitons, local fields, phonons or spin–orbit coupling", "program": "dft", "known_error": "In our tests on 54 crystals with direct gaps over 1.2 eV, it missed the refractive index measured below the gap by 3% on average, while Abbe numbers were about a quarter too high, and absorption near the edge was often only half the measured."}, "notes": ["If p, d or f levels of Au and Te form a band edge, spin–orbit coupling mixes them, which can brighten a weak or forbidden transition, though not one that parity forbids.", "The onsets share the error of HSE06's gap. In our tests on 150 semiconductors to which it gave 1 to 4 eV, HSE06 missed the measured gap by 0.3 eV on average, and was up to about 1 eV too narrow in ionic ones.", "Coordinates of k are in the reciprocal axes of the conventional cell.", "The remaining notes are on the crystal's structure and ground state.", "Without spin–orbit coupling, a narrow gap in r²SCAN+rVV10 of a compound of Sb, Te, Hg or Tl can be too wide as well as too narrow."], "caution": "Some of these results are doubtful; see the notes after them.", "structure": {"cell": {"a": 6.53}, "sites": [["Au", "3c", 0, 0.5, 0.5], ["In", "1a", 0, 0, 0], ["Ti", "1b", 0.5, 0.5, 0.5], ["Te", "4e", 0.2669, 0.2669, 0.2669]], "relaxed_in": "r²SCAN+rVV10", "starting_structure": "a calculated one from the Open Quantum Materials Database"}, "values": {"refractive_index_at_long_wavelengths": 3.49, "electronic_permittivity": 12.1, "refractive_index_at_589_nm": 5.18, "abbe_number": null, "onset_of_direct_absorption_at_1_per_μm_eV": 1.77, "onset_above_band_gap_eV": 0.15, "onset_of_direct_absorption_at_10_per_μm_eV": 1.82, "direct_absorption_at_589_nm_per_μm": 42, "efficiency_of_an_ideal_solar_cell_0.5_μm_thick_by_direct_absorption_percent": 24.9}, "ground_state": {"method": "r²SCAN+rVV10", "program": "dft", "energy_above_hull_meV_per_atom": 205, "magnetic_order": "none"}, "notes_on_the_results": {"notes": ["Every transition is moved up by 0.44 eV, which makes the least direct gap 1.77 eV, as in HSE06. The band gap in HSE06 is 1.62 eV, and without phonons nothing is absorbed between the two.", "The transition across r²SCAN+rVV10's least direct gap, at a point near k = (0.5, 0.12, 0.02), is weak: its Kane energy 2|p|²/m is 0.18 eV, as a mean over polarisations. The first transition at that point whose mean Kane energy is 1 eV or more lies 1.58 eV higher. But absorption is strong just above that gap, so the transition across the least direct gap doesn't describe the edge.", "Up to 9 eV, the mean ε₂, smoothed by 0.1 eV, has peaks of 24 at 2.5 eV, 12 at 3.7 eV and 7.9 at 6.5 eV.", "Light of 589 nm lies above the direct gap, so the index there is the real part of a complex one, which we haven't tested and which can change fast with the wavelength. The index doesn't rise from 656 nm to 486, where it is 4.85 and 3.98, so it has no Abbe number.", "Sunlight (AM1.5G) offers 24.9 mA/cm² above the band gap of 1.62 eV, of which a film 500 nm thick on a mirror, with no reflection at its front, absorbs 20.6 by direct transitions. With only the radiative loss of a perfect absorber with that gap, a film's efficiency would be 24.9%.", "Spin–orbit coupling, which is left out, narrows the least direct gap by 0.12 eV, and may move the onsets by as much."]}, "run_times": {"this_property": ["HSE06 single point with band energies, 2 runs (9 atoms, 54 k-points): 22 s (bands at 1 k-point) and 28 s (bands at 4 k-points) on 16 vCPUs (AMD EPYC).", "r²SCAN+rVV10 single point with independent-particle optics (9 atoms, 54 k-points, 127 bands, k·p interpolation between the k-points): 49 s on 4 vCPUs (AMD EPYC).", "r²SCAN+rVV10 single point with independent-particle optics (9 atoms, 54 k-points, 1 k-point for the optics, 20 empty bands): 25 s on 4 vCPUs (AMD EPYC).", "Together these used 18 vCPU-minutes."]}}